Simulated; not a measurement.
{"formula": "Ba2Si", "space_group": "Pnma", "property": "quasiparticle band gap", "method": {"name": "G₀W₀ from HSE06, without phonons or spin–orbit coupling, but for the values that name the coupling", "program": "dft", "known_error": "In our tests on six crystals whose gaps in r²SCAN are too narrow to start from, G₀W₀ from HSE06 without spin–orbit coupling was 0.1 to 0.5 eV wider than the measured gap."}, "notes": ["For the gap with spin–orbit coupling, each band edge is moved as the coupling moves it in r²SCAN.", "The DFT code gives the quasiparticle levels, and our own scripts extrapolate them in plane waves and k-points and interpolate them onto a denser mesh of k-points."], "caution": "Some of these results are doubtful; see the notes after them.", "structure": {"cell": {"a": 8.465, "b": 5.411, "c": 10.121}, "sites": [["Ba", "4c", 0.0189, 0.25, 0.1715], ["Ba", "4c", 0.1464, 0.25, 0.5835], ["Si", "4c", 0.2492, 0.25, 0.9003]], "relaxed_in": "r²SCAN", "starting_structure": "a calculated one from the Materials Project"}, "values": {"band_gap_eV": 0.42, "gap_type": "direct", "valence_top_at": "Γ", "conduction_bottom_at": "Γ", "least_direct_gap_eV": 0.42, "numerical_error_eV": 0.06, "quasiparticle_weight_at_valence_top": 0.71, "quasiparticle_weight_at_conduction_bottom": 0.72, "gap_between_the_same_states_in_HSE06_eV": 0.3, "gap_between_the_same_states_with_bare_exchange_eV": 4.1, "band_gap_with_spin_orbit_eV": 0.42, "least_direct_gap_with_spin_orbit_eV": 0.42}, "ground_state": {"method": "r²SCAN", "program": "dft", "energy_above_hull_meV_per_atom": 0, "band_gap_eV": 0.16, "magnetic_order": "none"}, "notes_on_the_results": {"notes": ["Those differ slightly, which adds to the error of any difference between the runs, and can by itself fail a check.", "On 32 k-points, with the screening and the empty bands cut off at 100 eV, G₀W₀'s gap is an unconverged 0.33 eV. Extrapolating the mesh, from 16 and 32 points, changes that by +0.03 eV. Extrapolating the basis, by runs with harder PAW files and cutoffs of up to 260 eV on a coarser mesh, and by a remainder that is fitted to higher cutoffs in small cells, changes it by +0.05 eV. The numerical error is about ±0.06 eV, mostly from the basis.", "Spin–orbit coupling changes r²SCAN's gap by under 0.02 eV.", "With the coupling, r²SCAN's least direct gap is 0.16 eV. Its bands are taken not to be inverted, since the states on the gap's two sides don't exchange their weights on the elements."]}, "run_times": {"this_property": ["G₀W₀@HSE06 quasiparticle energies with their ground state (12 atoms, 16 k-points, 1,101 bands, 100 eV screening cutoff): 97 s on 16 vCPUs (AMD EPYC).", "G₀W₀@HSE06 quasiparticle energies with their ground state (12 atoms, 32 k-points, 1,101 bands, 100 eV screening cutoff): 73 s on 60 vCPUs (AMD EPYC).", "G₀W₀@HSE06 quasiparticle energies with their ground state (12 atoms, 2 k-points, 1,101 bands, 100 eV screening cutoff): 69 s on 4 vCPUs (AMD EPYC).", "HSE06 ground state for G₀W₀, with its SCF unconverged, 2 runs (12 atoms, 2 k-points): 16 to 18 s each on 16 vCPUs (AMD EPYC).", "HSE06 ground state for G₀W₀, with its SCF unconverged (12 atoms, 2 k-points): 14 s on 60 vCPUs (Intel Xeon).", "G₀W₀@HSE06 quasiparticle energies with their ground state, 2 runs (12 atoms, 2 k-points): 7.0 min (1,180 bands, 105 eV screening cutoff) and 15 min (2,279 bands, 165 eV screening cutoff) on 16 vCPUs (AMD EPYC).", "G₀W₀@HSE06 quasiparticle energies with their ground state (12 atoms, 2 k-points, 4,460 bands, 260 eV screening cutoff): 17 min on 60 vCPUs (AMD EPYC).", "r²SCAN single point with band energies (12 atoms, 54 k-points, bands at 6 k-points): 11 s on 4 vCPUs (AMD EPYC 9R45).", "r²SCAN+SOC single point with band energies, 2 runs (12 atoms, 32 k-points): 18 s (bands at 9 k-points) and 20 s (with a search for the band edges over many further k-points) on 16 vCPUs (AMD EPYC).", "r²SCAN single point with band energies (12 atoms, 32 k-points, bands at 9 k-points): 14 s on 4 vCPUs (AMD EPYC).", "Together these used 25 vCPU-hours."]}}